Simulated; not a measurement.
{"formula": "KScS4", "space_group": "P4/nbm", "property": "relaxed structure and formation energy", "method": {"name": "r²SCAN", "program": "dft", "known_error": "On compounds other than oxides and halides in our tests, it missed measured formation enthalpies by 0.06 eV per atom and volumes by 1.6% on average. Its competing phases and elements may have used any of our builds. Put on one zero, their energies agreed within 0.13 meV per atom in nine of ten, but about one magnetic run in fifty ended in another state."}, "notes": ["A learned potential took the relaxation's first steps, and DFT finished it. No distortion of lower symmetry was looked for, except any that an order of spins or orbitals brings, so the crystal may be unstable against one.", "The hull is built from a list of measured and predicted phases of these elements, in the same method. Most of those were relaxed by a learned potential and then loosely by DFT, which in a few left the potential's cell as it was.", "In our tests the cohesive energies of 22 transition metals missed by 0.4 eV per atom on average, and a compound carries its elements' errors in proportion.", "The formation energy is relative to bcc K, hcp Sc (ferromagnetic in r²SCAN, unlike the real metal; the moments lower that metal by about 40 meV per Sc atom) and orthorhombic S₈.", "Our list of phases has no other structure of this formula, so none was compared."], "structure": {"origin_choice": 2, "cell": {"a": 5.741, "c": 7.792}, "sites": [["K", "2a", 0.25, 0.25, 0], ["Sc", "2b", 0.25, 0.25, 0.5], ["S", "8m", 0.1207, 0.8793, 0.3038]], "relaxed_in": "r²SCAN", "before_relaxation": {"source": "a calculated one from the Alexandria database", "space_group": "P4/nbm", "origin_choice": 2, "cell": {"a": 5.748, "c": 7.872}, "sites": [["K", "2a", 0.25, 0.25, 0], ["Sc", "2b", 0.25, 0.25, 0.5], ["S", "8m", 0.1203, 0.8797, 0.3051]]}}, "values": {"formation_energy_eV_per_atom": -1.305, "energy_above_hull_meV_per_atom": 51, "cohesive_energy_eV_per_atom": 4.09, "band_gap_eV": 0.95, "gap_is_direct": false, "least_direct_gap_eV": 1.29, "density_g_per_cm3": 2.75, "volume_Å3_per_atom": 21.4, "magnetic_order": "none", "dimensions_of_bonding": 3, "is_polar": false, "nearest_neighbours_Å": {"S–S": 2.1, "Sc–S": 2.72, "K–S": 3.27}, "neighbours": {"K": "8 S at 3.27 Å", "Sc": "8 S at 2.72 Å [ScS₈ square antiprism]", "S": "1 S at 2.10 Å, 2 Sc at 2.72 Å and 2 K at 3.27 Å"}, "shortest_distances_of_other_pairs_Å": {"K–Sc": 3.9}, "lowest_mixture_of_other_formulas": [{"formula": "KScS2", "space_group": "R-3m", "share_of_atoms": 0.667, "formation_energy_eV_per_atom": -2.033}, {"formula": "S", "share_of_atoms": 0.333}], "energy_above_that_mixture_meV_per_atom": 51}, "notes_on_the_results": {"notes": ["Through its 8 S, Sc shares edges with 4 Sc. That count leaves out K.", "No moments survive from a start with parallel spins.", "The band gap is indirect, from Γ to a point near k = (0.29, 0.29, 0). The least direct gap lies at Γ. Here k is in the reciprocal axes of the conventional cell.", "At its size, the gap in r²SCAN is typically 20 to 40% too narrow, by our tests, and can be under half the real one."]}, "run_times": {"relaxation_and_ground_state": ["The learned potential PET-MAD, first guess at the structure, which DFT may not use (12 atoms): 15 s on 4 vCPUs (Intel Xeon).", "r²SCAN single point, 2 runs (12 atoms): 12 s (150 k-points) and 16 s (36 k-points, spin-polarised) on 4 vCPUs (Intel Xeon).", "r²SCAN relaxation (12 atoms, 72 k-points, 5 steps): 15 s on 4 vCPUs (Intel Xeon).", "r²SCAN single point with band energies (12 atoms, 96 k-points, bands at 79 k-points): 10 s on 16 vCPUs (Intel Xeon).", "r²SCAN single point with band energies (12 atoms, 96 k-points, bands at 10 k-points): 18 s on 4 vCPUs (Intel Xeon).", "Together these used 7.7 vCPU-minutes."]}}